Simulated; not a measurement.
{"formula": "VMnAl", "space_group": "P4/nmm", "property": "electric field gradients and quadrupole couplings", "method": {"name": "r²SCAN", "program": "dft", "known_error": "In our tests on 74 crystals, none a known magnet or with a U, 83 quadrupole couplings lay typically 10% from the measured ones, but small ones can be far off, and in four salts with nearly degenerate d orbitals Fe's Mössbauer splittings were mostly 1.6 to 3 times too large."}, "notes": ["The gradients are for atoms at rest. Vzz is the tensor's principal value of largest size. A coupling is the size of eQVzz/h, for the isotope's tabulated quadrupole moment Q (Stone, IAEA, INDC(NDS)-0833, 2021).", "The gradients are those of the magnetic state, whose order, uneven filling of the orbitals or slight distortion can give a site a gradient or an asymmetry that the structure's symmetry forbids. Where it makes a site's atoms differ, the largest is given. An NQR line leaves out the hyperfine field of that order, which would split it.", "The remaining notes are on the crystal's structure and ground state.", "r²SCAN can give a metal moments that are too large, or that the real one lacks, and can choose the wrong order.", "r²SCAN's large moments on V made several metals' volumes over 5% too large in our tests."], "caution": "Some of these results are doubtful; see the notes after them.", "structure": {"origin_choice": 2, "cell": {"a": 3.096, "c": 8.715}, "sites": [["V", "2c", 0.25, 0.25, 0.0892], ["Mn", "2c", 0.25, 0.25, 0.7589], ["Al", "2c", 0.25, 0.25, 0.4068]], "relaxed_in": "r²SCAN", "starting_structure": "a calculated one from the Open Quantum Materials Database"}, "values": {"sites": {"V": {"Vzz_1e21_V_per_m2": 1.97, "asymmetry": 0.0, "isotope": "51V", "quadrupole_coupling_size_MHz": 2.48, "highest_NQR_line_MHz": 0.531}, "Mn": {"Vzz_1e21_V_per_m2": -0.41, "asymmetry": 0.0, "isotope": "55Mn", "quadrupole_coupling_size_MHz": 3.31, "highest_NQR_line_MHz": 0.992}, "Al": {"Vzz_1e21_V_per_m2": -1.16, "asymmetry": 0.0, "Vzz_axis": "along c (towards a neighbouring V)", "isotope": "27Al", "quadrupole_coupling_size_MHz": 4.13, "highest_NQR_line_MHz": 1.24}}}, "ground_state": {"method": "r²SCAN", "program": "dft", "energy_above_hull_meV_per_atom": 135, "magnetic_order": "antiferromagnetic"}, "notes_on_the_results": {"notes": ["By Löwdin's projections, Al's p orbital along the axis of Vzz holds 0.90 electrons, and the two across it 0.77 each on average. These counts move charge from anions to cations, so they compare only between sites with like neighbours, and to about 0.03 electron. In our tests an imbalance of under 0.2 electron followed the gradient poorly.", "At V and Mn, a coarser mesh of k-points may change the gradient by up to a quarter, or by 0.04 × 10²¹ V/m² where it is small.", "The remaining notes are on the crystal's structure and ground state.", "Another structure of this formula, one from OQMD in space group I4mm, lies 104 meV per atom below the crystal."]}, "run_times": {"this_property": ["r²SCAN single point with electric field gradients, 2 runs (6 atoms, spin-polarised): 35 s (2,250 k-points) and 79 s (4,732 k-points) on 16 vCPUs.", "r²SCAN single point (6 atoms, 968 k-points, spin-polarised): 62 s on 4 vCPUs (AMD EPYC).", "Together these used 35 vCPU-minutes."]}}